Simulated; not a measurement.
{"formula": "BaPdO2", "space_group": "P4/mmm", "property": "band gap", "method": {"name": "HSE06, without phonons or spin–orbit coupling", "program": "dft", "known_error": "In our tests HSE06 closed several narrow gaps, of up to 0.3 eV, and an optical one of 0.75 eV. A zero can also be false where the real crystal has a lower symmetry."}, "notes": ["The calculation keeps the crystal's symmetry, so it could miss a gap that needs orbitals or charges to order, or atoms to pair."], "caution": "The crystal's structure or ground state is in some doubt; see the notes after the results.", "values": {"band_gap_eV": 0.0}, "structure": {"cell": {"a": 4.103, "c": 3.776}, "sites": [["Ba", "1a", 0, 0, 0], ["Pd", "1d", 0.5, 0.5, 0.5], ["O", "2e", 0, 0.5, 0.5]], "relaxed_in": "r²SCAN", "starting_structure": "a calculated one from the Alexandria database"}, "ground_state": {"method": "r²SCAN", "program": "dft", "energy_above_hull_meV_per_atom": 66, "band_gap_eV": 0.0, "magnetic_order": "none"}, "notes_on_the_results": {"notes": ["The bands touch, cross or nearly do, so any gap is under 0.05 eV.", "The band edges aren't followed once the gap has closed, so how far the bands overlap or have crossed is unknown.", "The remaining notes are on the crystal's structure and ground state.", "The crystal's relaxation began in space group Cmme with 8 atoms in the primitive cell, and ended within 0.03 Å of the higher symmetry of space group P4/mmm.", "The crystal lies 66 meV per atom above another structure of this formula, one from our own calculations in space group Pnma."]}, "run_times": {"this_property": ["HSE06 single point with band energies (4 atoms, 250 k-points, bands at 2 k-points): 5 s on 16 vCPUs (AMD EPYC).", "HSE06 single point (4 atoms, 250 k-points): 7 s on 16 vCPUs (Intel Xeon).", "Together these used 3.2 vCPU-minutes."]}}